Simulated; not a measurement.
{"formula": "Sc3InSe", "space_group": "P2_1/m", "property": "Bader charges", "method": {"name": "r²SCAN, with Bader's analysis of the density", "program": "our DFT code", "known_error": "In our tests on over 100 crystals, our DFT code's and VASP's mean charges of an element differed by 0.01 e in the median, and by about 0.3 e at most, in perchlorates, where our DFT code's match a calculation with all the electrons."}, "notes": ["Sites are numbered by element in the order of the structure's list, and are given only where an element's atoms differ by 0.05 e or more.", "A Bader charge is not an oxidation state: in a salt it's usually smaller, and in an alloy it also counts how the atoms share the space.", "Our own script averages the atoms' charges, and gives any maximum of the density on a bond between two like atoms of a non-metal or metalloid to those atoms.", "Electrons between the atoms, as in an electride, count as an atom's unless the density has a maximum there."], "caution": "The crystal's structure or ground state is in some doubt; see the notes after the results.", "values": {"mean_charges_e": {"Sc": 1.14, "In": -1.72, "Se": -1.7}, "charges_of_unlike_sites_e": {"Sc1": 1.26, "Sc2": 1.03, "Sc3": 1.13}, "mean_basin_volumes_Å3": {"Sc": 14.8, "In": 35.2, "Se": 31.3}}, "structure": {"cell": {"a": 6.541, "b": 4.045, "c": 8.526, "beta": 100.5}, "sites": [["Sc", "2e", 0.0309, 0.25, 0.1987], ["Sc", "2e", 0.5395, 0.25, 0.1811], ["Sc", "2e", 0.6614, 0.25, 0.5825], ["In", "2e", 0.1631, 0.25, 0.6127], ["Se", "2e", 0.7394, 0.25, 0.9206]], "relaxed_in": "r²SCAN", "starting_structure": "a calculated one from the Alexandria database"}, "ground_state": {"method": "r²SCAN", "program": "our DFT code", "energy_above_hull_meV_per_atom": 107, "magnetic_order": "antiferromagnetic", "kind_of_order_is_decided_in_this_method": false}, "notes_on_the_results": {"notes": ["The remaining notes are on the crystal's structure and ground state.", "The magnetic order is undecided, since the lowest states are too close to rank with confidence. DFT often gives a metal weak moments that the real one lacks, so this one's may not be real."]}, "run_times": {"this_property": ["Our DFT code, r²SCAN single point with Bader charges (20 atoms, 196 k-points, spin-polarised): 93 s on 16 vCPUs (AMD EPYC)."]}}